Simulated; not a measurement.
{"formula": "Ti3Rh2Pt", "space_group": "P4/mmm", "property": "magnetic moments under pressure", "method": {"name": "r²SCAN, from cells of slightly less and more volume with the shape and atoms relaxed, at 0 K", "program": "dft", "known_error": "In our tests of r²SCAN on three strongly magnetic metals, the net moment's fall with pressure was within 12% of the measured one in two of them, but three times too small in YFe₂, and in 29 crystals whose d ln m/d ln V was 1 or more, another meta-GGA found no magnetic order in half, and typically differed by a factor of two in the rest."}, "notes": ["The values leave out spin–orbit coupling.", "The remaining notes are on the crystal's structure and ground state.", "r²SCAN can give a metal moments that are too large, or that the real one lacks, and can choose the wrong order."], "caution": "The crystal's structure or ground state is in some doubt; see the notes after the results.", "structure": {"cell": {"a": 2.902, "c": 10.692}, "sites": [["Ti", "1a", 0, 0, 0], ["Ti", "2g", 0, 0, 0.3232], ["Rh", "2h", 0.5, 0.5, 0.1535], ["Pt", "1d", 0.5, 0.5, 0.5]], "relaxed_in": "r²SCAN", "starting_structure": "a calculated one from the Alexandria database"}, "values": {"log_moment_slope_with_log_volume": 1.23, "hydrostatic_bulk_modulus_GPa": 194}, "ground_state": {"method": "r²SCAN", "program": "dft", "energy_above_hull_meV_per_atom": 35, "magnetic_order": "antiferromagnetic", "kind_of_order_is_decided_in_this_method": false}, "notes_on_the_results": {"notes": ["With 2% less and more volume (steps of 0.02 in ln V), and the shape and atoms relaxed, in the same magnetic order, the pressure changes by +4.06 and −3.72 GPa, which is a bulk modulus of 194 GPa. Each 1% of volume changes a by 0.40% and c by 0.20%.", "The integral of the spin density's size, which is 0.25 μB per atom, changes by −2.16% when squeezed and by +2.76% when stretched, so d ln m/d ln V is 1.23.", "The remaining notes are on the crystal's structure and ground state.", "The magnetic order is undecided, since the lowest states are too close to rank with confidence."]}, "run_times": {"this_property": ["r²SCAN relaxation in a fixed cell, 7 runs (12 atoms, 576 k-points, spin-polarised): from 18 s (3 steps) to 2.1 min (4 steps) on 16 vCPUs, summing to 6.9 min."]}}